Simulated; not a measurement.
{"formula": "GeSi", "space_group": "F-43m", "property": "a dopant's or impurity's charge states, levels and formation energy", "of": {"defect": "B on Si's site"}, "series": ["Guests on Si's site in GeSi (F-43m)", "B on Si's site in different crystals"], "results": {"r²SCAN": {"method": {"name": "r²SCAN supercell at one k-point, searched from several starting structures in PBEsol, corrected for its size, and set against HSE06's band edges, with the energies of the states that are stable or nearly so from a larger supercell of 128 atoms at four k-points", "program": "VASP 6.6.1 for the supercells and the alignment of the band edges, and our DFT code for the host's permittivities, gap in HSE06 and competing phases, with our own scripts for the search, the relaxations and the size correction", "known_error": "As it's run here, 23 levels of single acceptors were 0.20 eV from measured ones on average, or 48% of their mean depth, and mostly too deep. It gave no value for 1 more, which may be the harder ones. The tests of the method as it's run here weren't blind: the calculation, and our rules for which values count, were refined after results on those cases had been seen, though nothing was fitted to them. With earlier builds and no larger supercell, a blind test missed our pass mark on 15 acceptors, whose depths were 0.20 eV from measured ones on average (75% of the mean depth), and mostly too large. Formation energies were checked only for 8 interstitial 3d metals in Si, and were 0.43 eV (16%) from measured ones on average, and mostly too low.", "formation_energies": "They are VASP's, all raised by 0.03 eV, which is our DFT code's difference from it on single points at a charge of −1, each with its own elements. That is because VASP's PAW files here are lighter."}, "values": {"host_band_gap_in_HSE06_eV": 1.09, "stable_charges": [0, -1], "transition_levels": [{"charges": "0/-1", "rests_on": "a hydrogen-like model with r²SCAN's band mass", "above_valence_band_eV": 0.03, "below_conduction_band_eV": 1.06, "kind": "shallow acceptor"}], "formation_energy_with_fermi_level_at_valence_band_top_eV": {"0": 1.32, "-1": 1.35}, "formation_energy_with_fermi_level_in_mid_gap_eV": 0.8, "growth_for_these_energies": {"favours_the_defect": "most", "chemical_potentials_from_elements_at_0_K_eV": {"B": -0.06, "Si": 0.0}, "in_equilibrium_with": ["the phases into which the crystal would decompose, in its place", "elemental Si", "solid SiB₃ from the Materials Project"]}}, "bader_charges": {"method": "Bader's partition of r²SCAN's density in our DFT code, on VASP's structures and spins, in units of e. They are usually much smaller than formal charges.", "by_the_cell's_charge": {"−1": {"guest": -0.31, "atom_that_it_replaces": 0.34, "nearest_neighbours": [{"element": "Ge", "count": 4, "mean_charge": -0.06, "in_the_perfect_crystal": -0.34}]}}}, "second_code": {"method": "Our DFT code repeated the stable states in r²SCAN as single points on VASP's structures and spins, with its own PAW files and its own energies of the elements. It then searched each for a lower electronic state, with the spin free and the atoms held. The structures, the band edges, any change in a larger supercell and any hydrogen-like estimate are taken from the first calculation, so those aren't checked.", "formation_energy_from_the_elements_in_mid_gap": {"VASP_eV": 0.71, "dft_eV": 0.74, "difference_as_percent": 4.2}, "search_by_charge": {"−1": "It found no state more than 0.05 eV lower."}}}, "HSE06": {"method": {"name": "HSE06 supercell at one k-point, with the atoms relaxed from where r²SCAN left them after a search in PBEsol, and corrected for its size, with r²SCAN's changes of energy in a larger supercell of 128 atoms at four k-points", "program": "Our DFT code, after the semilocal runs in VASP 6.6.1, with our own scripts for the search, the relaxations and the size correction", "known_error": "As it's run here, 22 levels of single acceptors were 0.12 eV from measured ones on average, or 29% of their mean depth. It gave no value for 2 more, which may be the harder ones. The tests of the method as it's run here weren't blind: the calculation, and our rules for which values count, were refined after results on those cases had been seen, though nothing was fitted to them."}, "values": {"host_band_gap_eV": 1.09, "stable_charges": [0, -1], "transition_levels": [{"charges": "0/-1", "rests_on": "a hydrogen-like model with r²SCAN's band mass", "above_valence_band_eV": 0.03, "below_conduction_band_eV": 1.06, "kind": "shallow acceptor"}]}}, "DD-RSH-CAM": {"method": {"name": "DD-RSH-CAM supercell at one k-point, with the atoms relaxed from where r²SCAN left them after a search in PBEsol, and corrected for its size, with r²SCAN's changes of energy in a larger supercell of 128 atoms at four k-points", "program": "Our DFT code, after the semilocal runs in VASP 6.6.1, with our own scripts for the search, the relaxations and the size correction", "known_error": "As it's run here, 20 levels of single acceptors were 0.53 eV from measured ones on average, or 122% of their mean depth, and mostly too deep. We count that as a miss. It gave no value for 4 more, which may be the harder ones. The tests of the method as it's run here weren't blind: the calculation, and our rules for which values count, were refined after results on those cases had been seen, though nothing was fitted to them."}, "values": {"host_band_gap_eV": 1.01, "stable_charges": [0, -1], "transition_levels": [{"charges": "0/-1", "rests_on": "a hydrogen-like model with r²SCAN's band mass", "above_valence_band_eV": 0.03, "below_conduction_band_eV": 0.98, "kind": "shallow acceptor"}]}}}, "agreement": "The functionals r²SCAN, HSE06 and DD-RSH-CAM agree that this defect can turn negative (an acceptor level), and that it is stable at a charge of 0 and −1. A level counts here however deep it is, and needn't dope the crystal. The one level that can be compared is (0/−1): r²SCAN, HSE06 and DD-RSH-CAM make it shallow by the same hydrogen-like model, and differ by under 1% of the gap. These results aren't independent: the hybrids start from r²SCAN's structures and spins, or from each other's, and try no other charge, and r²SCAN takes HSE06's band edges.", "formation_energy_from_the_elements_in_mid_gap": {"about": "The guest comes from its element at 0 K, and any atom that it replaces returns to its own, so no compound limits their chemical potentials. The Fermi level is in the middle of HSE06's gap, and each method has its own lowest charge there. The elements have r²SCAN's structures and magnetic orders in each method, but for weak moments and moves worth under 0.05 eV, and any change that r²SCAN found in a larger supercell is added in each. Unless it's noted otherwise, the r²SCAN and rev-vdW-DF2 values are VASP's, shifted by our DFT code's difference from it on single points in r²SCAN. The HSE06 value comes from the same code and supercells as its levels, with no dispersion forces. The rev-vdW-DF2 value comes from single points in VASP on r²SCAN's structures and spins, at each charge within 0.5 eV of the lowest in r²SCAN. HSE06's and rev-vdW-DF2's formation energies haven't been checked against measurements.", "r²SCAN": {"program": "VASP, shifted towards our DFT code", "charge": -1, "energy_eV": 0.74}, "HSE06": {"program": "our DFT code", "charge": -1, "energy_eV": 0.76, "by_charge_with_fermi_level_at_valence_band_top_eV": {"−1": 1.31}}, "rev-vdW-DF2": {"program": "VASP, shifted towards our DFT code", "charge": -1, "energy_eV": 0.46}, "agreement": {"on_the_sign": "they agree", "spread_eV": 0.3, "spread_as_percent_of_the_mean_size": 46}}, "explaining_quantities": {"about": "These are for the first supercell, and the charges that came out stable, except those whose energy is only an estimate. Each functional relaxes from the last one's structure, and stops once it's predicted to gain under 8 meV more (16 in r²SCAN, after its first step), so distances may be a few hundredths of an Å off its own minimum, or still the last one's. One k-point can split bonds that should be equal, by as much as 6% for a soft centre in a narrow gap, and so a splitting of that size doesn't show a real distortion. A guest's move off its site may be false too. Orbitals are Kohn–Sham ones at the supercell's one k-point, which misses the band edges, and count from that functional's own valence-band top with no correction for the cell's charge, so they aren't transition levels. The nearest atoms needn't all be bonded.", "host_band_edges_on_r²SCAN's_structure_with_the_mean_potentials_aligned": {"r²SCAN": {"valence_band_top_eV": 0.0, "conduction_band_bottom_eV": 0.78}, "HSE06": {"valence_band_top_eV": -0.21, "conduction_band_bottom_eV": 0.89}}, "host_static_permittivity_in_r²SCAN_principal_values": [13.0, 13.0, 13.0], "r²SCAN": {"moments_and_shares": "within VASP's atomic spheres", "nearest_atoms_of_the_replaced_atom_Å": {"Ge": [2.4, 2.4, 2.41, 2.4]}, "by_charge": {"-1": {"no_atom_moved_in_this_functional": true, "nearest_atoms_Å": {"Ge": [2.15, 2.15, 2.16, 2.16]}, "guest_off_its_site_Å": 0.04, "largest_move_of_a_host_atom_Å": 0.27, "the_cell's_moment_μB": 0, "highest_filled_orbital": {"eV": -0.11, "percent_on_the_guest": 2}, "lowest_empty_orbital": {"eV": 1.25, "percent_on_the_guest": 1}}}}, "HSE06": {"moments_and_shares": "Hirshfeld's and Voronoi's, in our DFT code", "nearest_atoms_of_the_replaced_atom_Å": {"Ge": [2.4, 2.4, 2.41, 2.4]}, "by_charge": {"-1": {"no_atom_moved_in_this_functional": true, "nearest_atoms_Å": {"Ge": [2.15, 2.15, 2.16, 2.16]}, "guest_off_its_site_Å": 0.04, "largest_move_of_a_host_atom_Å": 0.27, "the_cell's_moment_μB": 0, "highest_filled_orbital": {"eV": -0.18, "percent_on_the_guest": 2}, "lowest_empty_orbital": {"eV": 1.59, "percent_on_the_guest": 1}}}}, "DD-RSH-CAM": {"moments_and_shares": "Hirshfeld's and Voronoi's, in our DFT code", "nearest_atoms_of_the_replaced_atom_Å": {"Ge": [2.4, 2.4, 2.41, 2.4]}, "by_charge": {"-1": {"no_atom_moved_in_this_functional": true, "nearest_atoms_Å": {"Ge": [2.15, 2.15, 2.16, 2.16]}, "guest_off_its_site_Å": 0.04, "largest_move_of_a_host_atom_Å": 0.27, "the_cell's_moment_μB": 0, "highest_filled_orbital": {"eV": -0.16, "percent_on_the_guest": 2}, "lowest_empty_orbital": {"eV": 1.49, "percent_on_the_guest": 1}}}}}, "structure": {"host": {"relaxed_in": "r²SCAN", "relaxed_by": "our DFT code", "cell": {"a": 5.547}, "sites": [["Ge", "4a", 0, 0, 0], ["Si", "4c", 0.25, 0.25, 0.25]], "starting_structure": "a calculated one from the Materials Project"}, "defect_in_r²SCAN": {"supercell_vectors_Å": [[-8.32, 0.0, 8.32], [0.0, 8.32, 8.32], [-8.32, 8.32, 0.0]], "the_16_nearest_atoms_from_the_guest_by_charge_Å": {"-1": [["Ge", -1.25, 1.2, 1.26], ["Ge", 1.26, 1.2, -1.25], ["Ge", -1.23, -1.29, -1.23], ["Ge", 1.23, -1.28, 1.23], ["Si", -2.73, 2.7, 0.03], ["Si", 0.04, 2.7, -2.73], ["Si", -0.02, 2.7, 2.74], ["Si", 2.75, 2.7, -0.02], ["Si", -2.72, -0.07, -2.72], ["Si", 2.73, -0.06, 2.73], ["Si", -2.74, -0.02, 2.74], ["Si", 2.75, -0.02, -2.74], ["Si", -2.73, -2.77, -0.01], ["Si", -0.01, -2.77, -2.73], ["Si", 2.74, -2.76, 0.02], ["Si", 0.02, -2.77, 2.74]]}}}, "notes": {"on all the methods": ["Charges from +1 to −1 were calculated, in a supercell of 54 atoms whose images lie 11.8 Å apart. There, at one mean-value k-point, away from Γ, VASP relaxed twelve defect structures with PBEsol, and then, with r²SCAN, the best at each charge that the defect held. A relaxation stops, often at its first step in the second functional, once it is predicted to gain under 4 meV more in the first or 8 meV in the second (16 after its first step), and that gain is counted. One that runs out of steps may have up to 50 meV left. The size correction (after Kumagai and Oba) uses a static permittivity of 13.0. Of the structures in PBEsol, 4 began from random distortions, at a charge of −1. Where PBEsol left other forms near the best there, the lowest few were relaxed in r²SCAN too. That stage found no clearly lower state that is counted.", "At a charge of −1, it has 4 Ge at 2.15 Å, where Si had 4 Ge at 2.40 Å.", "Only the nearest neighbours are listed, so longer bonds may be left out.", "Every value leaves out spin–orbit coupling, which in r²SCAN narrows the host's gap by 0.06 eV (7%).", "The host was relaxed with its symmetry kept. On a coarser k-mesh that both codes took, VASP's gap with the supercell's PAW files differs from our DFT code's in HSE06 by +0.009 eV (+0.9%), and in DD-RSH-CAM by +0.058 eV (+5.8%). The conduction-band bottom is set by our DFT code's gap, so depths below it from VASP's cells would change by as much against VASP's own.", "DD-RSH-CAM's share of exact exchange comes from the electronic permittivity in r²SCAN, and wasn't made self-consistent. Fitted to the screening in the random-phase approximation on r²SCAN's bands, its inverse range is 1.22 Å⁻¹.", "The search can still miss a lower structure. In 91 settled defects of a random sample, twelve further random starting structures at each charge that they held lowered the least energy at some Fermi level by over 0.1 eV in 11, in r²SCAN's first supercell. The median of those falls was 0.4 eV (17% of the gap), and the largest 1.9 eV. Counting unstable charges too, 27 of 424 states fell by over 0.1 eV. This record's values include no such further random structures.", "To scale any error here, 0.1 eV is 9.1% of this crystal's gap in HSE06. The tests and other runs of ours that the methods' notes cite mostly used earlier builds of the programs."], "on r²SCAN": ["Aligned by the mean electrostatic potential, HSE06's valence-band top lies 0.21 eV below r²SCAN's, and its conduction-band bottom 0.11 eV above r²SCAN's, whose gap is 0.78 eV with the supercell's settings. Unless it is said below, a deep level stays put while those edges move, so its depth changes by that edge's shift.", "With r²SCAN, VASP also relaxed the states that are stable or nearly so in a larger supercell, of 128 atoms whose images lie 15.7 Å apart, and corrected them likewise. That changed their energies by −0.05 eV at −1. In that cell they and the perfect crystal were last relaxed with four k-points in place of one, which by itself changed their energies by up to 0.01 eV. The results include those changes, while the structures are the first cell's. Any other charge takes the change of the nearest one that was repeated. Counting from the valence-band top, the first cell alone gave (0/−1) shallow, about 0.032 eV from the valence-band top by a hydrogen-like model.", "The level (0/−1) is shallow: no deeper state of its hole was found by a search that began in PBEsol, and a hydrogen-like model with a calculated band mass of 0.4 free-electron masses binds it by roughly 0.032 eV.", "These energies put the crystal 14 meV per atom above its competing phases of other formulas, which is within the functional's error, so it is taken as level with them, which narrows the chemical potentials' range or fixes them.", "The chemical potentials rest on energies at 0 K in r²SCAN, by our DFT code, of the elements, the host and any competing phases, each relaxed within its symmetry and searched for lower magnetic states in small cells. Those phases were picked from lists of known and predicted crystals by earlier calculations and learned potentials' estimates, so one may have been missed. Unmeasured cells that seem to be only the host with a little of the guest weren't counted."], "on HSE06": ["Our DFT code then relaxed the perfect cell and two of the defect's structures in HSE06, on the same lattice. The perfect cell's atoms hardly moved. The valence-band top is the perfect cell's highest level, moved by HSE06's step from its k-point to the true top, and the gap of 1.1 eV is HSE06's by our DFT code.", "At each structure's end our DFT code searched for a lower electronic state, with the net spin free. The atoms were held in that search, so it can miss a state that is lower only once they have moved. For the states that count it found none more than 0.03 eV lower.", "With r²SCAN, VASP also relaxed the states that are stable or nearly so in a larger supercell, of 128 atoms whose images lie 15.7 Å apart, and corrected them likewise. That changed their energies by −0.05 eV at −1. In that cell they and the perfect crystal were last relaxed with four k-points in place of one, which by itself changed their energies by up to 0.01 eV. HSE06 wasn't run in that cell, and its energies at those charges are given the same changes. Any other charge takes the change of the nearest one that was repeated.", "As the Fermi level rises through the gap, the defect's charge goes from 0 to −1. (0/−1) is shallow: no deeper state of its hole was found, and a hydrogen-like model with a calculated band mass of 0.4 free-electron masses binds it by roughly 0.032 eV. No positive state was found to be stable in the gap.", "Counting from the valence-band top, the study from r²SCAN's energies, in the same gap, has (0/−1) shallow, about 0.032 eV from the valence-band top by a hydrogen-like model.", "In HSE06 some of the charge is in a band at a charge of 0, so that state is left out.", "The defect's own relaxation in HSE06 gained 0.00 eV at −1.", "These further numbers aren't settled. A state at a charge of 0 isn't counted, since some of the charge is in a band. If it is counted, then by HSE06's own states, at 0 and −1, (0/−1) lies 0.06 eV above the valence-band top. The energy of so spread a hole depends on the cell. At its one k-point, the perfect crystal's highest filled level lies 0.26 eV below the valence-band top, and the hole gains up to 0.11 eV by exchange with itself.", "A shallow level's depth isn't the hybrid's own, since the model takes the mass and permittivity that the study in r²SCAN used."], "on DD-RSH-CAM": ["Our DFT code then relaxed the perfect cell and two of the defect's structures in DD-RSH-CAM, on the same lattice. The perfect cell's atoms hardly moved. The valence-band top is the perfect cell's highest level, moved by DD-RSH-CAM's step from its k-point to the true top, and the gap of 1.0 eV is DD-RSH-CAM's by our DFT code. DD-RSH-CAM's share of exact exchange falls from 100% at short range to 8% at long range, which is the inverse of the crystal's electronic permittivity, and is half way between at 0.4 Å.", "At each structure's end our DFT code searched for a lower electronic state, with the net spin free. The atoms were held in that search, so it can miss a state that is lower only once they have moved. For the states that count it found none more than 0.03 eV lower.", "With r²SCAN, VASP also relaxed the states that are stable or nearly so in a larger supercell, of 128 atoms whose images lie 15.7 Å apart, and corrected them likewise. That changed their energies by −0.05 eV at −1. In that cell they and the perfect crystal were last relaxed with four k-points in place of one, which by itself changed their energies by up to 0.01 eV. DD-RSH-CAM wasn't run in that cell, and its energies at those charges are given the same changes. Any other charge takes the change of the nearest one that was repeated.", "As the Fermi level rises through the gap, the defect's charge goes from 0 to −1. (0/−1) is shallow: no deeper state of its hole was found, and a hydrogen-like model with a calculated band mass of 0.4 free-electron masses binds it by roughly 0.032 eV. No positive state was found to be stable in the gap.", "Counting from the valence-band top, the study from r²SCAN's energies, in HSE06's gap of 1.1 eV, has (0/−1) shallow, about 0.032 eV from the valence-band top by a hydrogen-like model.", "In DD-RSH-CAM some of the charge is in a band at a charge of 0, so that state is left out.", "The defect's own relaxation in DD-RSH-CAM gained 0.00 eV at −1.", "These further numbers aren't settled. A state at a charge of 0 isn't counted, since some of the charge is in a band. If it is counted, then by DD-RSH-CAM's own states, at 0 and −1, (0/−1) lies 0.12 eV above the valence-band top. The energy of so spread a hole depends on the cell. At its one k-point, the perfect crystal's highest filled level lies 0.23 eV below the valence-band top, and the hole gains up to 0.14 eV by exchange with itself.", "A shallow level's depth isn't the hybrid's own, since the model takes the mass and permittivity that the study in r²SCAN used."]}, "run_times": ["HSE06 single point, with a search for lower states, in our DFT code (54 atoms): 113 s on 8 vCPUs (AMD EPYC).", "HSE06 relaxation, with a search for lower states, in our DFT code (54 atoms): 66 s on 8 vCPUs (AMD EPYC).", "HSE06 band edges of the host in our DFT code (2 atoms): 5 s on 16 vCPUs (AMD EPYC).", "HSE06 relaxation, with a search for lower states, in our DFT code, 2 runs (54 atoms): 15 to 17 s each on one H200.", "DD-RSH-CAM single point, with a search for lower states, in our DFT code (54 atoms): 104 s on 8 vCPUs (AMD EPYC).", "DD-RSH-CAM relaxation, with a search for lower states, in our DFT code (54 atoms): 64 s on 8 vCPUs (AMD EPYC).", "DD-RSH-CAM band edges of the host in our DFT code (2 atoms): 7 s on 16 vCPUs (AMD EPYC).", "DD-RSH-CAM relaxation, with a search for lower states, in our DFT code (54 atoms): 22 s on one H200.", "DD-RSH-CAM relaxation, with a search for lower states, in our DFT code (54 atoms): 18 s on one H100.", "HSE06 single point of a reference in our DFT code, 2 runs (2 to 12 atoms): 7 to 18 s each on 8 vCPUs (AMD EPYC).", "r²SCAN single point, with a search for lower states, in our DFT code, 2 runs (54 atoms): 35 to 48 s each on 8 vCPUs (AMD EPYC).", "r²SCAN single point of a reference in our DFT code, 2 runs (2 to 12 atoms): 2 to 5 s each on 8 vCPUs (AMD EPYC)."]}